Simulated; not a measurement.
{"formula": "B", "space_group": "Pnnm", "property": "elastic stiffness", "method": {"name": "r²SCAN, from the stresses under strains of about 1% with the atoms relaxed, at 0 K", "program": "dft", "known_error": "In our tests of r²SCAN on semiconductors and insulators without moments, the bulk modulus was typically 6% from the measured one (167 crystals), and the shear modulus 4%, mostly too high (57)."}, "notes": ["The constants are the independent ones, in Voigt's notation, with x along a and y in the plane of a and b.", "The first three moduli are a polycrystal's, as Hill's means of Reuss's and Voigt's bounds, and they give the sound speeds and the Debye temperature. The hydrostatic bulk modulus is a single crystal's, in the limit of zero pressure. The minimum conductivity is Cahill's estimate of what vibrations alone would carry in the same solid fully disordered, at high temperature, and isn't the crystal's.", "An elastically stable crystal can still have unstable vibrations.", "The remaining notes are on the crystal's structure and ground state.", "A real form can lie above another if it is made at high pressure or temperature. DFT can also misrank two forms, as r²SCAN puts rutile above anatase, and hcp Co above bcc.", "The gap in r²SCAN is typically 20 to 30% too narrow, by our tests."], "caution": "The crystal's structure or ground state is in some doubt; see the notes after the results.", "structure": {"cell": {"a": 5.031, "b": 5.6, "c": 6.935}, "sites": [["B", "4g", 0.1479, 0.2292, 0], ["B", "4g", 0.3302, 0.9807, 0], ["B", "4g", 0.3357, 0.4924, 0], ["B", "8h", 0.1531, 0.4072, 0.2081], ["B", "8h", 0.1606, 0.7192, 0.1253]], "relaxed_in": "r²SCAN", "starting_structure": "a calculated one from the Materials Project"}, "values": {"bulk_modulus_GPa": 227, "shear_modulus_GPa": 247, "young_modulus_GPa": 544, "poisson_ratio": 0.1, "elastically_stable": true, "elastic_constants_GPa": {"C11": 638, "C12": 77.2, "C13": 35.6, "C22": 567, "C23": 80.3, "C33": 470, "C44": 245, "C55": 236, "C66": 269}, "density_g_per_cm3": 2.57, "hydrostatic_bulk_modulus_GPa": 225, "bulk_modulus_bounds_GPa": [225, 229], "shear_modulus_bounds_GPa": [246, 249], "universal_anisotropy_index": 0.07, "bulk_over_shear_modulus": 0.92, "young_moduli_along_x_y_z_GPa": [626, 545, 457], "linear_compressibilities_along_x_y_z_per_TPa": [1.31, 1.33, 1.8], "longitudinal_sound_speed_km_per_s": 14.7, "transverse_sound_speed_km_per_s": 9.81, "mean_sound_speed_km_per_s": 10.7, "debye_temperature_K": 1670, "minimum_lattice_thermal_conductivity_W_per_m_K": 5.2}, "measured": ["The measured bulk modulus is 227 GPa, at 293 K, by x-ray diffraction under pressure, on single crystals (Zarechnaya et al., Physical Review B, 2010).", "The measured hardness is 50 GPa, a Vickers hardness (quoted by Chen et al., arXiv:1102.4063, 2011).", "Crystals usually soften as they warm, so a modulus that is measured at room temperature tends to lie below the true one at 0 K.", "A hardness depends on the load, and on the sample's defects and grain size.", "Measured on B (phase not stated): Debye temperature 1250 K (approximate value).", "Measured on B (phase not stated): Debye temperature 1220 K (calorimetric, Debye fit near T = 0.3 theta).", "Measured on B (phase not stated): Poisson's ratio 0.089.", "Measured on B (phase not stated): Poisson's ratio 0.21 (fiber).", "Measured on B (phase not stated): Young's modulus 393 GPa.", "Measured on B (phase not stated): Young's modulus 400 GPa (fiber, tensile).", "Measured on B (β, R-3m): Young's modulus 390 GPa.", "Measured: bulk modulus 237 GPa (γ-B28).", "Measured: bulk modulus 227 GPa (γ (orthorhombic)).", "Measured: bulk modulus 227 GPa (gamma-B, orthorhombic, single crystal, single-crystal XRD under pressure).", "Measured: density 2.52 g/cm³ (γ (orthorhombic)).", "Measured: density 2.544 g/cm³ (γ-B28).", "Measured on B (phase not stated): longitudinal speed of sound 14.2 km/s (ceramic, ultrasonic velocity).", "Measured on B (phase not stated): longitudinal speed of sound 13.9 km/s.", "Measured on B (phase not stated): shear modulus 180 GPa (vapour-deposited filament with thin tungsten boride core, amorphous to extremely fine-grained).", "Measured on B (phase not stated): shear modulus 179.2 GPa.", "Measured on B (phase not stated): shear modulus 201 GPa (ceramic, ultrasonic velocity).", "Measured on B (phase not stated): transverse speed of sound 9 km/s."], "ground_state": {"method": "r²SCAN", "program": "dft", "energy_above_hull_meV_per_atom": 29, "magnetic_order": "none"}, "notes_on_the_results": {"notes": ["The remaining notes are on the crystal's structure and ground state.", "Another structure of this formula, a measured one (COD 9017847) in space group R-3m, lies 29 meV per atom below the crystal."]}, "run_times": {"this_property": ["r²SCAN relaxation in a fixed cell for the elastic constants, 7 runs (28 atoms, 96 k-points): from 13 s (5 steps) to 29 s (7 steps) on 16 vCPUs, summing to 2.4 min."]}}